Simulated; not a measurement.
{"formula": "Fr3NpF7", "space_group": "Cm", "property": "effective masses", "method": {"name": "r²SCAN without spin–orbit coupling or phonons, as the bare bands' conductivity masses, averaged over each edge's carriers at 300 K", "program": "The DFT code and BoltzTraP2 26.3.1"}, "notes": ["A carrier's mass is the harmonic mean over directions.", "The distance to the next band is the least at one k-point, among the states within 0.1 eV of the edge.", "The masses are averaged over magnetic domains.", "The moments are held in their order, which a real crystal may have lost at 300 K. Another order, even of nearly the same energy, can halve or double a heavy mass.", "Values are capped at 50 mₑ. A heavier mass is only rough, and the interpolation's noise can make it far too light.", "In reality an actinide's 5f bands are much changed by spin–orbit coupling and by correlation, which are left out, so the figures for any edge that is made of them are only a rough guide.", "The remaining notes are on the crystal's structure and ground state.", "Nearly all the compounds of Fr from which the hull is built are copies of like elements' compounds, so a missing competing phase is likelier than usual.", "A partly filled 5f shell has several states in r²SCAN, and a calculation can end in one that is up to 0.1 eV per atom above the lowest, with another gap and another ranking of the magnetic orders.", "The ground state's moments on neptunium are the spins alone, without the orbital moments that spin–orbit coupling brings. The real moments on neptunium, and their order, may be quite different, or they may vanish.", "r²SCAN puts the filled 5f levels of neptunium too high and the empty ones too low, so the real gap may be much wider than r²SCAN's, as it was by 1.5 to 2 eV in our tests of three dioxides.", "With spin–orbit coupling a gap in r²SCAN is usually too narrow, so it needn't be nearer the real one than the gap without.", "r²SCAN can choose the wrong magnetic order, or give one to a crystal that really has none."], "caution": "Some of these results are doubtful; see the notes after them.", "values": {"electron_mass_mₑ": "over 50", "electron_masses_by_direction_mₑ": {"at 10° from a": "over 50", "along b": "over 50", "at 10° from the normal to the ab plane": "over 50"}, "electron_density_of_states_mass_mₑ": 37, "effective_density_of_conduction_states_at_300_K_per_cm3": 5.6e+21, "distance_to_the_next_conduction_band_of_its_spin_eV": 0.0, "hole_mass_mₑ": "over 50", "hole_masses_by_direction_mₑ": {"at 16° from the normal to the bc plane": "over 50", "along b": "over 50", "at 16° from c": "over 50"}, "hole_density_of_states_mass_mₑ": 41, "effective_density_of_valence_states_at_300_K_per_cm3": 6.7e+21, "distance_to_the_next_valence_band_of_its_spin_eV": 0.0}, "structure": {"cell": {"a": 9.614, "b": 9.13, "c": 7.786, "beta": 124.07}, "sites": [["Fr", "2a", 0, 0, 0], ["Fr", "4b", 0.0017, 0.2596, 0.4972], ["Np", "2a", 0.5429, 0, 0.0278], ["F", "2a", 0.3792, 0, 0.1447], ["F", "2a", 0.6317, 0, 0.8171], ["F", "2a", 0.8333, 0, 0.2298], ["F", "4b", 0.1294, 0.2972, 0.2233], ["F", "4b", 0.3762, 0.1669, 0.7977]], "relaxed_in": "r²SCAN", "starting_structure": "a guess, made by putting other elements into another crystal's structure, with its cell estimated from like compounds, by learned potentials and a fit to DFT's volumes"}, "ground_state": {"method": "r²SCAN", "program": "dft", "energy_above_hull_meV_per_atom": 0, "magnetic_order": "antiferromagnetic"}, "notes_on_the_results": {"notes": ["Electrons: 3900 mₑ at 10° from a, 4300 along b and 6700 at 10° from the normal to the ab plane, with a harmonic mean of 4700. Their density-of-states mass, with all bands and valleys, is 36.8 mₑ. At the edge's own wavevector, the next band of its spin lies 0.01 eV higher. Among the states within 0.1 eV of the edge, that vertical distance falls to zero.", "Holes: 840 mₑ at 16° from the normal to the bc plane, 9100 along b and 13000 at 16° from c, with a harmonic mean of 2200. Their density-of-states mass, with all bands and valleys, is 41.4 mₑ. At the edge's own wavevector, the next band of its spin lies 0.01 eV lower. Among the states within 0.1 eV of the edge, that vertical distance falls to zero.", "The gap of these bands, 1.97 eV, is well under HSE06's, 4.26, so their edges may be other states than the real ones, or have other shapes.", "The magnetic cell is twice as large as the crystal's primitive cell. That folds the bands, so the next band can be the same one, brought from another wavevector."], "on_the_method": {"known_error": "We have no test on magnets or on bands as narrow as its electrons' and holes', whose masses depend strongly on the functional, and whose real carriers often hop as small polarons."}}, "run_times": {"this_property": ["r²SCAN single point with band energies, 5 runs (22 atoms, 72 k-points, spin-polarised): from 13 min (bands at 62 k-points) to 27 min (bands at 320 k-points) on 16 vCPUs (Intel Xeon), summing to 1.7 h.", "BoltzTraP2, band interpolation and Boltzmann transport (22 atoms, 14 bands, 62 irreducible k-points): 5 s on 4 vCPUs (Intel Xeon).", "Together these used 27 vCPU-hours."]}}